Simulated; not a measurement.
{"formula": "PbBi6O4(PO4)4", "space_group": "P-1", "property": "band gap", "method": {"name": "HSE06, without phonons or spin–orbit coupling, but for the values that name the coupling", "program": "dft", "known_error": "In our tests on 56 compounds of Tl, Pb or Bi, HSE06 without spin–orbit coupling missed the measured gap by 0.5 eV on average, and was usually too wide."}, "notes": ["The change that spin–orbit coupling makes to the gap is from HSE06 made self-consistent with it.", "In our tests on 16 gaps under 4 eV, HSE06 with the coupling was 0.2 eV narrower than measured on average, and it can be 1 eV narrower in an ionic crystal.", "Coordinates of k are in the reciprocal axes of the conventional cell."], "structure": {"cell": {"a": 6.999, "b": 7.636, "c": 9.217, "alpha": 107.31, "beta": 93.13, "gamma": 112}, "sites": [["Pb", "1a", 0, 0, 0], ["Bi", "2i", 0.1952, 0.6944, 0.6726], ["Bi", "2i", 0.3307, 0.124, 0.5088], ["Bi", "2i", 0.4378, 0.7904, 0.085], ["P", "2i", 0.0473, 0.2691, 0.7566], ["P", "2i", 0.3478, 0.4016, 0.259], ["O", "2i", 0.0458, 0.7874, 0.4157], ["O", "2i", 0.1258, 0.827, 0.1593], ["O", "2i", 0.1319, 0.2673, 0.2812], ["O", "2i", 0.1484, 0.5002, 0.8328], ["O", "2i", 0.2113, 0.178, 0.7589], ["O", "2i", 0.3266, 0.9043, 0.9], ["O", "2i", 0.3564, 0.332, 0.0857], ["O", "2i", 0.3778, 0.6232, 0.3164], ["O", "2i", 0.4437, 0.9697, 0.6339], ["O", "2i", 0.4805, 0.6219, 0.6455]], "relaxed_in": "r²SCAN", "starting_structure": "a measured one from the Crystallography Open Database"}, "values": {"band_gap_eV": 4.7, "gap_type": "indirect", "valence_top_at": "zone-boundary point k = (0.5, 0, −0.5)", "conduction_bottom_at": "zone-boundary point k = (0.5, −0.5, 0)", "least_direct_gap_eV": 4.84, "least_direct_gap_at": "zone-boundary point k = (0.5, 0, 0)", "band_gap_with_spin_orbit_eV": 4.15, "least_direct_gap_with_spin_orbit_eV": 4.25}, "ground_state": {"method": "r²SCAN", "program": "dft", "energy_above_hull_meV_per_atom": 0, "band_gap_eV": 3.94, "band_gap_with_spin_orbit_eV": 3.4, "magnetic_order": "none"}, "run_times": {"this_property": ["HSE06 single point with band energies, 2 runs (31 atoms): 29 s (12 k-points, bands at 2 k-points) and 58 s (18 k-points, bands at 7 k-points) on 16 vCPUs (AMD EPYC).", "HSE06+SOC single point with band energies (31 atoms, 12 k-points, bands at 2 k-points): 2.8 min on 32 vCPUs (AMD EPYC).", "Together these used 1.9 vCPU-hours."]}}